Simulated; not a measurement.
{"formula": "Ga8BiAs7", "space_group": "F-43m", "property": "quasiparticle band gap", "method": {"name": "G₀W₀ from HSE06, without phonons or spin–orbit coupling", "program": "dft", "known_error": "In our tests on nine simple compounds of Tl, Pb or Bi, G₀W₀ from r²SCAN was 0.7 eV too wide on average without spin–orbit coupling, and a start from HSE06 adds about 0.25 eV."}, "notes": ["Whether the gap is direct is left open, since the calculated cell is nearly 8 copies of a smaller one, whose bands it folds together.", "Spin–orbit coupling on Bi can narrow the gap by tenths of an eV or more where its p or d states form a band edge, above all a degenerate one.", "The DFT code gives the quasiparticle levels, and our own scripts extrapolate them in plane waves and k-points and interpolate them onto a denser mesh of k-points."], "structure": {"cell": {"a": 11.507}, "sites": [["Ga", "16e", 0.1312, 0.1312, 0.1312], ["Ga", "16e", 0.6246, 0.6246, 0.6246], ["Bi", "4a", 0, 0, 0], ["As", "4b", 0.5, 0.5, 0.5], ["As", "24g", 0.0001, 0.25, 0.25]], "relaxed_in": "r²SCAN", "starting_structure": "an ordered model of a disordered alloy, made by putting other elements into a structure from the Materials Project or the Crystallography Open Database and relaxing it with the learned potential PET-OMat"}, "values": {"band_gap_eV": 0.74, "gap_type": null, "least_direct_gap_eV": null, "numerical_error_eV": 0.06, "quasiparticle_weight_at_valence_top": 0.78, "quasiparticle_weight_at_conduction_bottom": 0.78, "gap_between_the_same_states_in_HSE06_eV": 0.57, "gap_between_the_same_states_with_bare_exchange_eV": 5.0, "band_gap_with_spin_orbit_eV": null}, "ground_state": {"method": "r²SCAN", "program": "dft", "energy_above_hull_meV_per_atom": 37, "band_gap_eV": 0.22, "band_gap_with_spin_orbit_eV": 0.0, "magnetic_order": "none"}, "notes_on_the_results": {"notes": ["On 64 k-points, with the screening and the empty bands cut off at 100 eV, G₀W₀'s gap is an unconverged 0.87 eV. Extrapolating the mesh, from 27 and 64 points, changes that by +0.03 eV. Extrapolating the basis, by runs with harder PAW files and cutoffs of up to 260 eV on a coarser mesh, and by a remainder that is fitted to higher cutoffs in small cells, changes it by −0.15 eV. The numerical error is about ±0.06 eV, mostly from the basis.", "The gap with spin–orbit coupling isn't given as a value. The coupling leaves r²SCAN with little or no gap. Adding its shifts all the same would leave 0.52 eV, which may be far out."]}, "run_times": {"this_property": ["G₀W₀@HSE06 quasiparticle energies with their ground state, 5 runs (16 atoms): from 27 s (1 k-point, 1,079 bands, 105 eV screening cutoff) to 82 s (1 k-point, 3,774 bands, 260 eV screening cutoff) on 16 vCPUs (AMD EPYC), summing to 4.7 min.", "G₀W₀@HSE06 quasiparticle energies with their ground state (16 atoms, 1 k-point, 977 bands, 100 eV screening cutoff): 20 s on 4 vCPUs (AMD EPYC).", "G₀W₀@HSE06 quasiparticle energies with their ground state (16 atoms, 4×4×4 k-mesh, 977 bands, 100 eV screening cutoff): 2.4 min on 60 vCPUs (Intel Xeon).", "r²SCAN single point with band energies, 2 runs (16 atoms, 4×4×4 k-mesh): 15 s (bands at 3 k-points) and 16 s (bands at 4 k-points) on 4 vCPUs (AMD EPYC).", "r²SCAN+SOC single point with band energies (16 atoms, 4×4×4 k-mesh, with a search for the band edges over many further k-points): 19 s on 16 vCPUs (AMD EPYC).", "Together these used 3.8 vCPU-hours."]}}